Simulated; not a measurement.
{"series": "The ions of ScH₃₋ₙ(NHMe)ₙ, in the gas", "what_changes": "the number of H ligands that NHMe replaces, n", "about": "These values are gathered from the members' own records, and the series may have further members that aren't given here. A pair of members is compared in the methods that have both. The methods disagree on it if two put it in opposite orders, each by more than any stated margin, and it's otherwise too close to tell if one is within that margin. Signs are counted likewise. A percentage is null where the mean size is within the margin. Agreement between methods doesn't show that they're right.", "quantities": [{"quantity": "the vertical ionisation energy, in eV", "methods_and_checks": ["Single points in PySCF, in a triple-zeta basis with diffuse functions (quadruple zeta for CCSD(T)), on ωB97X-D3(BJ) structures, with a shared spin–orbit shift and, unless the value is vertical, zero-point energy. A member may never have been made. The check that follows covers only the members that are marked as within it. On 24 measured vertical ionisation energies of transition metals' compounds (d⁰ and d¹⁰ halides and oxides, metallocenes and two carbonyls), ωB97M-V is off by a mean of 0.22 eV (2.3%), which passes the limit of 5% that was set beforehand, as do its trends."], "members": [{"member": "ScH3", "ωB97M-V": 10.1, "PBE0-D3(BJ)": 9.81, "r²SCAN-D4": 9.69, "B2GP-PLYP-D3(BJ)": 10.01, "CCSD(T)": 10.13}, {"member": "ScH(NHMe)2", "ωB97M-V": 8.57, "PBE0-D3(BJ)": 8.14, "r²SCAN-D4": 7.91, "B2GP-PLYP-D3(BJ)": 8.58, "CCSD(T)": 8.66}, {"member": "Sc(NHMe)3", "ωB97M-V": 8.14, "PBE0-D3(BJ)": 7.57, "r²SCAN-D4": 7.23, "B2GP-PLYP-D3(BJ)": 8.13, "CCSD(T)": 8.22}], "agreement": {"margin": 0.05, "all methods": {"on_each_member's_sign": {"agree": 3, "disagree": 0}, "on_each_pair's_order": {"agree": 3, "disagree": 0}}, "PBE0-D3(BJ) against ωB97M-V": {"on_each_member's_sign": {"agree": 3, "disagree": 0}, "on_each_pair's_order": {"agree": 3, "disagree": 0}, "mean_difference": -0.43, "mean_absolute_difference_as_percent_of_the_mean_size": 4.8, "mean_absolute_difference_in_changes_between_members_as_percent_of_their_mean_size": 14.3}, "r²SCAN-D4 against ωB97M-V": {"on_each_member's_sign": {"agree": 3, "disagree": 0}, "on_each_pair's_order": {"agree": 3, "disagree": 0}, "mean_difference": -0.66, "mean_absolute_difference_as_percent_of_the_mean_size": 7.4, "mean_absolute_difference_in_changes_between_members_as_percent_of_their_mean_size": 25.5}, "B2GP-PLYP-D3(BJ) against ωB97M-V": {"on_each_member's_sign": {"agree": 3, "disagree": 0}, "on_each_pair's_order": {"agree": 3, "disagree": 0}, "mean_difference": -0.03, "mean_absolute_difference_as_percent_of_the_mean_size": 0.4, "mean_absolute_difference_in_changes_between_members_as_percent_of_their_mean_size": 5.1}, "CCSD(T) against ωB97M-V": {"on_each_member's_sign": {"agree": 3, "disagree": 0}, "on_each_pair's_order": {"agree": 3, "disagree": 0}, "mean_difference": 0.0667, "mean_absolute_difference_as_percent_of_the_mean_size": 0.7, "mean_absolute_difference_in_changes_between_members_as_percent_of_their_mean_size": 3.1}}}, {"quantity": "the adiabatic ionisation energy, in eV", "methods_and_checks": ["Single points in PySCF, in a triple-zeta basis with diffuse functions (quadruple zeta for CCSD(T)), on ωB97X-D3(BJ) structures, with a shared spin–orbit shift and, unless the value is vertical, zero-point energy. A member may never have been made. Each ion has the lowest form that any start reached. Other isomers weren't searched for, and may lie lower. The check that follows covers only the members that are marked as within it. On 23 measured adiabatic ionisation energies of transition metals' compounds (small oxides, carbonyls, Cp compounds and three monofluorides), ωB97M-V is off by a mean of 0.22 eV (2.9%), which passes the limit of 5% that was set beforehand, as do its trends."], "members": [{"member": "ScH3", "note": "ScH3⁺ has 1 new H–H contact at a bonding distance (0.76 Å). So this value isn't comparable with an intact ion's.", "ωB97M-V": 7.25, "PBE0-D3(BJ)": 7.2, "r²SCAN-D4": 7.27, "B2GP-PLYP-D3(BJ)": 7.29, "CCSD(T)": 7.48}, {"member": "ScH(NHMe)2", "note": "ScH(NHMe)2⁺ has 1 stretched or broken Sc–H bond (2.84 Å) and 1 new N–H contact at a bonding distance (1.02 Å). So this value isn't comparable with an intact ion's.", "ωB97M-V": 6.56, "PBE0-D3(BJ)": 6.45, "r²SCAN-D4": 6.48, "B2GP-PLYP-D3(BJ)": 6.6, "CCSD(T)": 6.74}, {"member": "Sc(NHMe)3", "ωB97M-V": 7.56, "PBE0-D3(BJ)": 7.41, "r²SCAN-D4": 7.27, "B2GP-PLYP-D3(BJ)": 7.57, "CCSD(T)": 7.67}], "agreement": {"margin": 0.05, "all methods": {"on_each_member's_sign": {"agree": 3, "disagree": 0}, "on_each_pair's_order": {"agree": 2, "disagree": 0, "too_close_to_tell": 1}}, "PBE0-D3(BJ) against ωB97M-V": {"on_each_member's_sign": {"agree": 3, "disagree": 0}, "on_each_pair's_order": {"agree": 3, "disagree": 0}, "mean_difference": -0.103, "mean_absolute_difference_as_percent_of_the_mean_size": 1.5, "mean_absolute_difference_in_changes_between_members_as_percent_of_their_mean_size": 10.0}, "r²SCAN-D4 against ωB97M-V": {"on_each_member's_sign": {"agree": 3, "disagree": 0}, "on_each_pair's_order": {"agree": 2, "disagree": 0, "too_close_to_tell": 1}, "mean_difference": -0.117, "mean_absolute_difference_as_percent_of_the_mean_size": 1.8, "mean_absolute_difference_in_changes_between_members_as_percent_of_their_mean_size": 31.0}, "B2GP-PLYP-D3(BJ) against ωB97M-V": {"on_each_member's_sign": {"agree": 3, "disagree": 0}, "on_each_pair's_order": {"agree": 3, "disagree": 0}, "mean_difference": 0.03, "mean_absolute_difference_as_percent_of_the_mean_size": 0.4, "mean_absolute_difference_in_changes_between_members_as_percent_of_their_mean_size": 3.0}, "CCSD(T) against ωB97M-V": {"on_each_member's_sign": {"agree": 3, "disagree": 0}, "on_each_pair's_order": {"agree": 3, "disagree": 0}, "mean_difference": 0.173, "mean_absolute_difference_as_percent_of_the_mean_size": 2.4, "mean_absolute_difference_in_changes_between_members_as_percent_of_their_mean_size": 12.0}}}, {"quantity": "the adiabatic electron affinity, in eV", "methods_and_checks": ["Single points in PySCF, in a triple-zeta basis with diffuse functions (quadruple zeta for CCSD(T)), on ωB97X-D3(BJ) structures, with a shared spin–orbit shift and, unless the value is vertical, zero-point energy. A member may never have been made. Each ion has the lowest form that any start reached. Other isomers weren't searched for, and may lie lower. The check that follows covers only the members that are marked as within it. On 36 measured adiabatic electron affinities of transition metals' compounds (mostly oxides and carbonyls, with only two halides), ωB97M-V is off by a mean of 0.20 eV (9.8%), which passes the limit of 12% that was set beforehand, as do its trends."], "members": [{"member": "ScH3", "ωB97M-V": 0.9, "PBE0-D3(BJ)": 0.94, "r²SCAN-D4": 1.0, "B2GP-PLYP-D3(BJ)": 0.81, "CCSD(T)": 0.8}, {"member": "ScH(NHMe)2", "ωB97M-V": 0.15, "PBE0-D3(BJ)": 0.3, "r²SCAN-D4": 0.36, "B2GP-PLYP-D3(BJ)": 0.23, "CCSD(T)": 0.31}, {"member": "Sc(NHMe)3", "note": "In ωB97M-V the anion lies above the neutral and a free electron, so it's at best metastable.", "ωB97M-V": -0.01, "PBE0-D3(BJ)": 0.14, "r²SCAN-D4": 0.2, "B2GP-PLYP-D3(BJ)": 0.08, "CCSD(T)": 0.18}], "agreement": {"margin": 0.05, "all methods": {"on_each_member's_sign": {"agree": 2, "disagree": 0, "too_close_to_tell": 1}, "on_each_pair's_order": {"agree": 3, "disagree": 0}}, "PBE0-D3(BJ) against ωB97M-V": {"on_each_member's_sign": {"agree": 2, "disagree": 0, "too_close_to_tell": 1}, "on_each_pair's_order": {"agree": 3, "disagree": 0}, "mean_difference": 0.113, "mean_absolute_difference_as_percent_of_the_mean_size": 32.1, "mean_absolute_difference_in_changes_between_members_as_percent_of_their_mean_size": 12.1}, "r²SCAN-D4 against ωB97M-V": {"on_each_member's_sign": {"agree": 2, "disagree": 0, "too_close_to_tell": 1}, "on_each_pair's_order": {"agree": 3, "disagree": 0}, "mean_difference": 0.173, "mean_absolute_difference_as_percent_of_the_mean_size": 49.1, "mean_absolute_difference_in_changes_between_members_as_percent_of_their_mean_size": 12.1}, "B2GP-PLYP-D3(BJ) against ωB97M-V": {"on_each_member's_sign": {"agree": 2, "disagree": 0, "too_close_to_tell": 1}, "on_each_pair's_order": {"agree": 3, "disagree": 0}, "mean_difference": 0.0267, "mean_absolute_difference_as_percent_of_the_mean_size": 24.5, "mean_absolute_difference_in_changes_between_members_as_percent_of_their_mean_size": 19.8}, "CCSD(T) against ωB97M-V": {"on_each_member's_sign": {"agree": 2, "disagree": 0, "too_close_to_tell": 1}, "on_each_pair's_order": {"agree": 3, "disagree": 0}, "mean_difference": 0.0833, "mean_absolute_difference_as_percent_of_the_mean_size": 42.5, "mean_absolute_difference_in_changes_between_members_as_percent_of_their_mean_size": 31.9}}}, {"quantity": "the peak of the total cross section for ionisation by electrons, in Å²", "methods_and_checks": ["The binary-encounter-Bethe (BEB) model, on PySCF's Hartree–Fock orbitals with its threshold moved to DFT's ionisation energy, or on G₀W₀'s levels from ωB97X-D3(BJ). Both have core potentials beyond Ne. On 1 measured peak cross section of a transition metal's compound, BEB on Hartree–Fock's levels is off by 0.30 Å² (2.0%), but that is too few to judge."], "members": [{"member": "ScH3", "BEB on Hartree–Fock's levels": 5.88, "BEB on G₀W₀'s levels": 5.87}, {"member": "ScH(NHMe)2", "BEB on Hartree–Fock's levels": 14.7, "BEB on G₀W₀'s levels": 16.4}, {"member": "Sc(NHMe)3", "BEB on Hartree–Fock's levels": 19.6, "BEB on G₀W₀'s levels": 22.2}], "agreement": {"BEB on G₀W₀'s levels against BEB on Hartree–Fock's levels": {"on_each_member's_sign": {"agree": 3, "disagree": 0}, "on_each_pair's_order": {"agree": 3, "disagree": 0}, "mean_difference": 1.43, "mean_absolute_difference_as_percent_of_the_mean_size": 10.7, "mean_absolute_difference_in_changes_between_members_as_percent_of_their_mean_size": 19.0}}}, {"quantity": "the mean static electronic polarisability, in Å³", "methods_and_checks": ["ωB97M-V without its VV10 term, in PySCF, with all electrons in x2c-TZVPPall and diffuse functions. The polarisability is the electronic part alone, from the dipole in small static fields. The check that follows covers only the members that are marked as within it. On 16 measured polarisabilities (of hydrides, halides, three metallocenes and OsO4), ωB97M-V is off by a mean of 0.31 Å³ (3.6%), which passes the limit of 6% that was set beforehand, as do its trends."], "members": [{"member": "ScH3", "ωB97M-V": 6.77}, {"member": "ScH(NHMe)2", "ωB97M-V": 12.8}, {"member": "Sc(NHMe)3", "ωB97M-V": 15.6}]}]}